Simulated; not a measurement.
{"formula": "MgCd3Te4", "space_group": "Amm2", "property": "point defect", "of": {"defect": "Li on Cd's site", "site": ["Cd", "4e", 0.5, 0.2488, 0.249]}, "method": {"name": "HSE06 supercell at one k-point, with the atoms held where r²SCAN+rVV10 left them after a search in PBEsol, and corrected for its size", "program": "VASP 6.6.1, with our DFT code for the band gap and the permittivities, and pydefect 0.10.1 for the correction", "known_error": "Only two deep acceptors' levels were checked, which were 0.06 and 0.13 eV deeper than measured."}, "notes": ["Charges from +1 to −1 were calculated, in a supercell of 48 atoms whose images lie 12.2 Å apart. There, at one mean-value k-point, away from Γ, VASP relaxed nine defect structures with PBEsol, and then, with r²SCAN+rVV10, the best at each charge that the defect held. A relaxation stops, often at its first step in the second functional, once it is predicted to gain under 4 meV more in the first or 8 meV in the second, and that gain is counted. One that runs out of steps may have up to 50 meV left. The size correction (after Kumagai and Oba) uses a static permittivity of 9.5. Of two sites it is on the one that is lowest at a charge of −1, by 0.01 eV in PBEsol. Its other charges were started only there, and on another site its levels may differ.", "This Li has no valence electron left to give once the defect's charge is −1, so at +1 the further holes are on the host's atoms, some of which may have formed a new bond. Only the nearest neighbours are listed, so longer bonds may be left out.", "The remaining notes are on the crystal's structure and ground state.", "The gap in r²SCAN+rVV10 is typically 20 to 30% too narrow, by our tests.", "With spin–orbit coupling a gap in r²SCAN+rVV10 is usually too narrow, so it needn't be nearer the real one than the gap without."], "caution": "Some of these results are doubtful; see the notes after them.", "values": {"host_band_gap_eV": 1.92, "stable_charges": [1, -1], "further_charges_may_be_stable": true, "transition_levels": [{"charges": "+1/-1", "above_valence_band_eV": 0.1, "below_conduction_band_eV": 1.82}]}, "structure": {"cell": {"a": 4.596, "b": 9.184, "c": 12.992}, "sites": [["Mg", "2a", 0, 0, 0], ["Cd", "2a", 0, 0, 0.498], ["Cd", "4e", 0.5, 0.2488, 0.249], ["Te", "2b", 0.5, 0, 0.1212], ["Te", "2b", 0.5, 0, 0.6239], ["Te", "4d", 0, 0.247, 0.8752]], "relaxed_in": "r²SCAN+rVV10", "starting_structure": "a calculated one, made by putting other elements into a structure from the Materials Project or the Crystallography Open Database and relaxing it with the learned potential PET-OMat"}, "ground_state": {"method": "r²SCAN+rVV10", "program": "our DFT code", "energy_above_hull_meV_per_atom": 2, "magnetic_order": "none"}, "notes_on_the_results": {"notes": ["VASP then ran HSE06 on three of the defect's structures and on the perfect cell, with the atoms held. Those are the states that were stable in r²SCAN or might become so, and the hybrid hasn't tested any other charge. The valence-band top is the perfect cell's highest level, moved by r²SCAN's step from its k-point to the true top, and the gap of 1.9 eV is HSE06's by our DFT code. These values leave out spin–orbit coupling, which narrows the ground state's gap by 0.25 eV.", "As the Fermi level rises through the gap, the defect's charge goes from +1 to −1. (+1/−1) lies 0.10 eV above the valence-band top and 1.82 eV below the conduction-band bottom. It takes more than one electron at once, but there the charge 0 lies 0.03 eV higher by a hydrogen-like estimate, so near that a negative U isn't shown.", "Counting from the valence-band top, the study from r²SCAN+rVV10's energies, in the same gap, has (0/−1) shallow, about 0.067 eV from the valence-band top by a hydrogen-like model.", "At a charge of −1, it has 4 Te at 2.74 Å, where Cd had 4 Te at 2.82 Å. At a charge of +1, it has 4 Te at 2.63 to 2.80 Å, where Cd had 4 Te at 2.82 Å, and lies 0.5 Å off the site, and 2 Te atoms have moved 0.9 Å off their sites.", "In HSE06 some of the charge is in a band at a charge of 0, so that state is left out.", "These further numbers aren't settled. A state at a charge of 0 isn't counted, since some of the charge is in a band. If it is counted, then by HSE06's own states, at +1, 0 and −1, (+1/0) lies 0.07 eV above the valence-band top, and (0/−1) lies 0.12 eV above the valence-band top. The energy of so spread a hole depends on the cell. At its one k-point, the perfect crystal's highest filled level lies 0.16 eV below the valence-band top, and the hole gains up to 0.08 eV by exchange with itself.", "A charge of 0 came out stable in r²SCAN, and here its energy is only an estimate, so the level that skips it may be false.", "The level (+1/−1) lies so near the valence-band top that the charge +1 may not be stable."]}, "run_times": {"this_property": ["Our DFT code, r²SCAN single point, 2 runs (8 atoms): 6 s (32 k-points) and 13 s (128 k-points) on 4 vCPUs (AMD EPYC).", "Our DFT code, r²SCAN single point with band energies, 3 runs (8 atoms): from 6 s (32 k-points, bands at 10 k-points) to 23 s (32 k-points, bands at 63 k-points) on 4 vCPUs, summing to 42 s.", "Our DFT code, HSE06 single point with band energies (8 atoms, 45 k-points, bands at 1 k-point): 48 s on 16 vCPUs (AMD EPYC).", "Our DFT code, r²SCAN DFPT Γ-point phonons, permittivity and Born charges with their ground state (8 atoms, 54 k-points, 250-point k-mesh for the density and further k-points of its own for the field's response): 3.9 min on 4 vCPUs (AMD EPYC 9R45).", "pydefect, finite-size charge corrections, 10 runs: 2 s each on 4 vCPUs, summing to 20 s.", "Its runs, timed or not, include those on the perfect crystal, and the semilocal search for the defect's structures."]}}